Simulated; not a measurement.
{"formula": "KGaH4", "space_group": "Pnma", "property": "dielectric response", "method": {"name": "r²SCAN perturbation theory, at 0 K", "program": "our DFT code", "known_error": "In our tests against measurements, in r²SCAN, electronic permittivities of main-group and closed-shell compounds were typically 4% too high (65 crystals), and static ones under 20 were 4% off (85, mostly measured at room temperature)."}, "notes": ["The indices and the reflectance, at normal incidence, hold well below the gap and above the vibrations, and the polarisability is by Clausius and Mossotti's relation. A single permittivity is a mean over directions, and the single index and the reflectance follow from the mean electronic permittivity. The principal indices are listed lowest first, and the birefringence is their spread.", "Tensors have x along a and y in the plane of a and b, and a Born tensor is that of the atom at its site's listed position, with a row for each direction of the field. An element's sites are numbered in the structure's order.", "The listed frequencies are harmonic, at Γ and transverse, with each degenerate set given once. Stability away from Γ wasn't calculated.", "The remaining notes are on the crystal's structure and ground state.", "The gap in r²SCAN is typically 20 to 30% too narrow, by our tests."], "structure": {"cell": {"a": 8.944, "b": 5.511, "c": 7.213}, "sites": [["K", "4c", 0.1793, 0.25, 0.1651], ["Ga", "4c", 0.0668, 0.25, 0.6905], ["H", "4c", 0.1998, 0.25, 0.546], ["H", "4c", 0.4078, 0.25, 0.904], ["H", "8d", 0.0835, 0.0175, 0.8198]], "relaxed_in": "r²SCAN", "starting_structure": "a measured one, of the deuterated compound, from the Crystallography Open Database"}, "values": {"static_permittivity": 6.72, "electronic_permittivity": 2.71, "ionic_permittivity": 4.01, "refractive_index": 1.65, "principal_refractive_indices": [1.641, 1.646, 1.651], "birefringence": 0.009, "reflectance_below_the_gap": 0.06, "electronic_polarisability_Å3_per_formula_unit": 7.7, "static_permittivity_tensor": [[5.97, 0, 0], [0, 8.19, 0], [0, 0, 5.99]], "electronic_permittivity_tensor": [[2.71, 0, 0], [0, 2.72, 0], [0, 0, 2.69]], "born_charges_e": [{"site": "K", "mean": 1.14, "tensor": [[1.14, 0, -0.11], [0, 1.15, 0], [-0.09, 0, 1.14]]}, {"site": "Ga", "mean": 1.2, "tensor": [[1.2, 0, 0.1], [0, 1.23, 0], [0.03, 0, 1.18]]}, {"site": "H1", "mean": -0.58, "tensor": [[-0.64, 0, 0.14], [0, -0.48, 0], [0.19, 0, -0.62]]}, {"site": "H2", "mean": -0.58, "tensor": [[-0.77, 0, 0.17], [0, -0.46, 0], [0.16, 0, -0.51]]}, {"site": "H3", "mean": -0.6, "tensor": [[-0.47, 0.03, -0.05], [0.02, -0.73, 0.2], [-0.02, 0.18, -0.6]]}], "infrared_active_frequencies_cm-1": [68, 86, 87, 93, 103, 113, 118, 277, 286, 341, 367, 694, 715, 735, 764, 832, 842, 846, 846, 1770, 1788, 1804, 1841, 1858, 1875, 1900], "permittivity_that_each_adds": [0.01, 1.49, 0.1, 0.58, 0.67, 0.04, 0.24, 0.01, 0.0, 0.0, 0.0, 0.27, 0.23, 0.0, 0.22, 0.01, 0.0, 0.0, 0.0, 0.05, 0.04, 0.0, 0.03, 0.0, 0.01, 0.0], "other_optical_frequencies_cm-1": [50, 56, 58, 64, 66, 69, 83, 86, 91, 102, 109, 109, 117, 135, 273, 273, 279, 284, 331, 335, 340, 344, 698, 733, 741, 757, 768, 779, 815, 840, 843, 846, 848, 849, 1770, 1785, 1786, 1803, 1828, 1840, 1846, 1868, 1885], "highest_polar_longitudinal_frequency_cm-1": 1904}, "ground_state": {"method": "r²SCAN", "program": "our DFT code", "energy_above_hull_meV_per_atom": 0, "magnetic_order": "none"}, "notes_on_the_results": {"notes": ["Of the 4.01 that the ions add to the mean permittivity, 1.49 comes from the vibration at 86 cm⁻¹ (kinetic energy 62% K and 31% Ga), 0.67 from that at 103 cm⁻¹ (65% K and 32% Ga) and 0.58 from that at 93 cm⁻¹ (71% K and 21% Ga). The polar vibrations' mean frequency, weighted by what each adds and taken over inverse squares, is 104 cm⁻¹.", "The lowest optical vibration's kinetic energy is 67% Ga and 27% K, and the highest one's 99% H.", "The structure's symmetry forbids piezoelectricity.", "The remaining notes are on the crystal's structure and ground state.", "An estimate puts this formula's other structure higher. It rests on a stored DFT result in ABINIT's r²SCAN, shifted by a fit to the scale of our DFT code's r²SCAN. Only the shift depends on a structure that a learned potential relaxed."]}, "run_times": {"this_property": ["Our DFT code, r²SCAN DFPT Γ-point phonons, permittivity and Born charges with their ground state (24 atoms, 36 k-points, further k-points of its own for the field's response): 31 s on 16 vCPUs (AMD EPYC)."]}}